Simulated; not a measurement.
{"film": "amorphous In–Ge oxide (In:Ge = 5:1)", "defect": "an oxygen vacancy", "series": "Oxygen vacancies in amorphous In–Ge oxide (In:Ge = 5:1), from site to site", "method": "Plane-wave PAW DFT in our DFT code, at the one k-point (¼, ¼, ¼) and at the film's own fixed lattice. r²SCAN found the structures, with the middle of a smooth cutoff at 330 eV in the searches and then at 540 eV. HSE06, DD-PBE0 and HISS are single points at those structures, at 510 eV. DD-PBE0 has 1/ε∞ = 0.26 of exact exchange, by the film's calculated ε∞, and HISS is a double range-separated hybrid. An even number of electrons was relaxed without spin, and then tested for a lower magnetic state in r²SCAN, but in the hybrids only at saddles with a narrow gap. \"HSE06, relaxed\" is no single point, but has each structure converged again in HSE06. At each charge DFT relaxed starting structures about the site, and for a full shell that stayed there a learned potential proposed more. The lowest form at the site was taken, which needn't be the lowest in the cell. Where hops were searched, it then settled, step by step, into any lower minimum that it reaches with its electrons kept, either over less than 0.2 eV or, if that minimum is no hop away, by a way no higher than its lowest hop. Values are for the settled form unless they say otherwise. A vacancy lies at that O site of the perfect film which is left over when all O are matched to those by the least movement, so it can move while trapped electrons stay on some of the same metals. An ionised one often settles at another site, and its main level then includes that move. Annealing, which wasn't done, would let an ionised one find lower sites and the glass close up further about it, and so raise its levels. Where no other start held two electrons, some moved metals or an O by 1 to 3 Å to make room for them, and how fast such a form arises is unknown. A formation energy has the Fermi level at the conduction edge, counts O from ½O₂ and H from ½H₂ at rest, and has Kumagai and Oba's correction for a charge's images. A level (q/q′) is the Fermi level at which those charges tie. Levels are counted from the same method's conduction edge in the perfect cell, with its atoms at rest, so a negative one is in the gap and a positive one in the band. That edge is at Γ, from a 2×2×2 mesh. Electrons that spread over more than a quarter of the atoms are the band's, and give no value. Atoms' shares and charges, lengths and harmonic wavenumbers are r²SCAN's. A free energy adds the ideal gas and three modes for each atom that comes or goes, and no other change in the film's vibrations or edges. To see whether the glass itself had relaxed, each full shell's form was undone, with any missing O put back in the best of up to 25 holes. A form one hop away wasn't, and may include such a gain. It's the end of one of the lowest few hops, and others may end lower. A metal counts as bonded to O and to H within 2.65 and 2.45 Å for In and 2.35 and 2.1 Å for Ge. A bond to O is broken or made if it passes that by 0.15 Å on both sides. Coordinates are in Å from the O, the vacant site, the H or the middle of two H.", "film's_making": "The film is modelled by 6 cubic and periodic cells of 155 atoms, with no surface and no hydrogen of their own. They're fully oxidised (In at +3, Ge at +4), so no cation dopes them, and they have no carriers. A learned potential cooled each from a melt, at 30 K/ps from 1,900 to 700 K, at no pressure. Its cations began mixed at random, and cells so small can't show whether they would separate. 1 more of this film's cells was dropped for beginning to crystallise. r²SCAN relaxed the cells to zero pressure, though a cube keeps a shear stress, mostly of 1 to 2 GPa, and aged them: it put a vacancy (neutral, and +2) or a proton at each O, or a hydride beside each metal atom, relaxed, undid that and relaxed again, and kept forms that were over 0.04 eV lower with no O–O or metal–metal bond. A wider search can still find lower ones. A sputtered or ALD film isn't made so, and its structure may differ.", "known_errors": "A random sample of defects was repeated, across some tens of amorphous oxides of In or Sn with various other cations. At the same structures, 34 r²SCAN levels differed in VASP by 0.03 eV, and 70 formation energies by 0.05 (root mean squares; 2 and 4% of the gap). From each method's conduction edge, 136 levels lay on average 0.53 eV higher in r²SCAN than in the RPA with G₀W₀'s edge, and 0.38 higher in HSE06 (20 and 14% of G₀W₀'s gap). DD-PBE0's and HISS's differed from the RPA's by 2 and 4% of it (root mean squares), though their gaps are 19 and 23% wider. None of those was a one-electron level, or that of a hydroxyl's own search. The following tests are of the same methods in amorphous In–Ga–Zn oxides, and not in this film. At 34 sites r²SCAN's search was repeated with twice the effort and another seed. Of their 60 forms, 49 kept their energy within 0.05 eV. Seven came out lower, by up to 0.4 eV (about 30% of r²SCAN's gap), and four higher, by up to 0.75. Forms in five compositions were relaxed again in cells eight times as large, in r²SCAN at the lower cutoff and with no new search. Some bare vacancies then gave their electrons to the band, and fell by 0.4 to 1.5 eV (30% of r²SCAN's gap or more), so the small cell can hold forms that a film wouldn't. They were all three neutral ones whose filled level lay within 0.3 eV of the conduction edge, three of 13 from there to 0.7, and seven of nine at +1 within 0.6, but none of 13 deeper forms. With electrons kept at the defect, 39 levels moved by 0.05 eV (root mean square; 4% of that gap), and 81 formation energies by 0.06, but 20 others, in which more than five atoms move over 0.5 Å, by 0.18 (15%). Where the ionised vacancy barely stays at its site, how far it settles depends on the search. ", "lab_check": "Nothing that this method gives for defects in this film has been checked against measurements. Against six measured amorphous oxides with Sn or Mg, HSE06's gaps were on average 31% too narrow, and HISS's and DD-PBE0's 12 and 15% off (root mean squares). What follows is of the same method in oxides of In, Ga and Zn alone. We found no measured thermodynamic level or formation energy of this defect in an amorphous film, so those and their trends with composition are unchecked. In crystalline ZnO, each method makes the vacancy deep, with no stable +1 charge, as is observed. Its filled level's depth there was 32% (1.0 eV) less than its absorption peak's energy in HSE06, which misses our bar of 0.8 eV, and 9 to 11% less in DD-PBE0 and HISS. With no bar set, 53 neutral vacancies' filled levels in amorphous InGaZnO₄ were compared with the mean optical depths of states in two sorts of transistor, which were put down to vacancies only by comparison with DFT. On average HSE06's were 17 and 31% too shallow, DD-PBE0's 36 and 13% too deep, and HISS's within 15%. HSE06's gap of amorphous InGaZnO₄ is 21% under measured ones, and DD-PBE0's and HISS's are 8 to 9% over.", "cell": {"atoms": "In50 Ge10 O95", "side_Å": 12.62, "film's_density_g/cm³": 6.45}, "site": "cell 1, site 136 (In4), an O that was chosen at random, apart from its cell's others", "that_O_in_the_perfect_film": {"its_metals_(and_how_many_O_each_has)": "In at 2.13 Å (5 O), In at 2.20 Å (6 O), In at 2.26 Å (6 O), In at 2.43 Å (6 O)", "Bader_charge_e": -1.26, "electron's_potential_energy_over_the_mean_at_O_eV": -0.19, "atoms_within_3.5_Å_xyz": "O 0.00 0.00 0.00; In -1.97 0.55 0.59; In 1.88 -0.28 1.12; In 0.49 -1.12 -1.91; In 0.27 2.30 -0.73; O 0.27 1.03 -2.40; O 1.77 1.95 0.79; O 2.09 -1.92 -0.61; O -0.38 1.48 2.65; O -2.23 -0.89 2.02; O -2.99 -0.13 -1.18; O -1.83 2.45 -1.22; O 3.28 0.63 -0.64"}, "cell's_gap_eV": {"r²SCAN": 1.35, "HSE06": 2.33, "DD-PBE0": 3.12, "HISS": 3.3, "HSE06, relaxed": 2.38}, "calculated_static_permittivity_in_the_correction": 15.0, "charges": [{"charge": "+2", "starting_structures": "27, of which 12 went to another place or bonding", "has_settled_at_another_O_site": {"its_metals_(and_how_many_O_each_has)": "Ge at 1.86 Å (5 O), In at 2.09 Å (6 O), In at 2.10 Å (7 O)", "Bader_charge_e": -1.29, "electron's_potential_energy_over_the_mean_at_O_eV": 0.39}, "from_the_chosen_site_Å": 5.53, "film's_change": {"furthest_move": "O by 3.09 Å", "move_over_0.5_Å": "4 O", "bonds_broken": "5 In–O and 1 Ge–O", "bonds_made": "5 In–O"}, "atoms_within_3.5_Å_xyz": "O -1.44 -1.10 -0.53; Ge -0.98 0.02 -1.79; O 0.73 -0.32 -2.03; In -1.63 -0.28 1.46; In 1.95 -1.00 -0.39; O -1.12 1.72 -1.34; O 0.09 -1.01 2.48; O -1.92 1.82 1.16; O 1.15 -2.80 0.30; O 1.06 2.49 1.57; O 2.86 -0.45 1.37; O 2.98 0.80 -0.89; In -0.35 3.35 0.32; O 1.15 3.01 -1.34", "formation_energy_eV": {"r²SCAN": 1.61, "HSE06": 1.63, "DD-PBE0": 2.32, "HISS": 2.59, "HSE06, relaxed": 1.65}, "of_which_the_images'_correction_in_r²SCAN_eV": 0.39, "formation_energy_at_the_chosen_site,_before_it_settles_eV": {"r²SCAN": 2.75, "HSE06": 2.8, "DD-PBE0": 3.51, "HISS": 3.87}}, {"charge": "+1", "starting_structures": "3, of which 1 gave electrons to the conduction band", "trapped_electrons": {"of_the_highest_filled_level": "In with 4 O has 24% (and gains 0.39 e), In with 6 O has 6% (and gains 0.08 e)", "closest_of_those_metals": "In–In at 3.14 Å, against 3.14 in the perfect film"}, "film's_change": {"furthest_move": "O by 0.53 Å", "move_over_0.5_Å": "1 O", "bonds_broken": "1 In–O"}, "trapped_electrons'_Kohn–Sham_level_eV": {"r²SCAN": -0.23, "HSE06": -0.61, "DD-PBE0": -1.31, "HISS": -1.08, "HSE06, relaxed": -0.79}, "formation_energy_eV": {"r²SCAN": 3.32, "HSE06": 3.2, "DD-PBE0": 3.58, "HISS": 3.93, "HSE06, relaxed": 3.23}, "of_which_the_images'_correction_in_r²SCAN_eV": 0.1}, {"charge": "0", "starting_structures": "32, of which 6 gave electrons to the conduction band", "trapped_electrons": {"of_the_highest_filled_level": "In with 3 O has 30% (and gains 0.88 e), In with 5 O has 6% (and gains 0.15 e)", "closest_of_those_metals": "In–In at 2.86 Å, against 3.14 in the perfect film"}, "film's_change": {"furthest_move": "In by 0.52 Å", "move_over_0.5_Å": "1 In", "bonds_broken": "2 In–O"}, "atoms_within_3.5_Å_xyz": "In -1.49 0.60 0.82; O 0.30 0.88 -2.25; In 2.09 -0.30 1.23; In 0.47 -1.26 -2.08; In 0.13 2.37 -0.73; O 1.69 -1.79 -0.38; O 1.64 1.79 0.77; O -0.38 1.45 2.75; O -2.21 -0.83 2.09; O -3.08 -0.28 -1.42; O 3.35 0.60 -0.54", "trapped_electrons'_Kohn–Sham_level_eV": {"r²SCAN": -0.54, "HSE06": -1.05, "DD-PBE0": -1.76, "HISS": -1.55, "HSE06, relaxed": -1.18}, "formation_energy_eV": {"r²SCAN": 3.32, "HSE06": 2.92, "DD-PBE0": 2.95, "HISS": 3.19, "HSE06, relaxed": 2.9}}], "level_(+2/0)_from_the_conduction_edge_eV": {"r²SCAN": 0.86, "HSE06": 0.65, "DD-PBE0": 0.31, "HISS": 0.3, "HSE06, relaxed": 0.63}, "stable_charge_at_the_conduction_edge,_before_any_hop": {"r²SCAN": "+2", "HSE06": "+2", "DD-PBE0": "+2", "HISS": "+2", "HSE06, relaxed": "+2"}, "those_methods_agree_on_it": true, "levels_with_every_charge_at_the_chosen_site_eV": {"(+2/0)": {"r²SCAN": 0.29, "HSE06": 0.06, "DD-PBE0": -0.28, "HISS": -0.34}, "(+2/+1)": {"r²SCAN": 0.58, "HSE06": 0.4, "DD-PBE0": 0.07, "HISS": 0.06}, "(+1/0)": {"r²SCAN": 0.0, "HSE06": -0.28, "DD-PBE0": -0.63, "HISS": -0.74, "HSE06, relaxed": -0.32}}, "correlation_energy_U_there,_the_second_electron's_level_less_the_first's_eV": {"r²SCAN": -0.58, "HSE06": -0.68, "DD-PBE0": -0.71, "HISS": -0.79}, "notes": ["At charge +1, in r²SCAN, the highest filled level lies over the conduction edge or within 0.6 eV of it, so in a larger cell the band may take its electrons."], "note_on_the_runs": "A run of rough relaxations has up to four, with the time of all and the steps of the longest.", "run_times": ["rough r²SCAN relaxations of a search, in our DFT code, 23 runs (154 to 155 atoms): 76 to 1,127 s each on 4 vCPUs (AMD EPYC, Intel Xeon).", "relaxations with a learned potential, and not DFT, 2 runs (154 atoms): 7 to 9 s each on one shared H100.", "r²SCAN relaxation and single point, in our DFT code, 5 runs (154 to 155 atoms): 173 to 530 s each on 8 vCPUs (AMD EPYC, Intel Xeon).", "single points in HSE06, DD-PBE0, HISS, with the search for lower states, in our DFT code, 5 runs (154 to 155 atoms): 37 to 75 s each on one H100.", "HSE06 relaxation and single point, in our DFT code, 5 runs (154 to 155 atoms): 21 to 54 s each on one H100.", "the molecule O₂ in each method, in our DFT code (2 atoms): 46 s on one H200.", "r²SCAN force constants by finite differences, in our DFT code (155 atoms): 185 s on 8 vCPUs (AMD EPYC).", "single points in r²SCAN, HSE06, DD-PBE0, HISS, with the search for lower states, in our DFT code (155 atoms): 102 s on one H100.", "single points in HSE06, with the search for lower states, in our DFT code (155 atoms): 1,485 s on 32 vCPUs (Intel Xeon)."]}